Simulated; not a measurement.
{"material": "Pt(111) on B-ended MgB₂(0001) (aluminium diboride structure)", "family": "metal films on ceramics with which they would react", "design": {"metal": "Pt(111)", "substrate": "MgB2(0001):B"}, "interface": "Pt(111) on B-ended MgB₂(0001) (aluminium diboride structure)", "metal_structure": "fcc", "model": "A clean film on a clean face, at 0 K. It is strained to a common cell with at least six of its atoms to a layer, and never to a smaller one or a multiple of that, even where the two lattices match, so it usually meets the face at many different sites. The work of adhesion is the work to part them, or twice the metal's surface energy if that is less. The contact angle follows from it by the Young–Dupré equation.", "method": "r²SCAN+rVV10 with PAW at 450 eV, in the DFT code. The learned potential PET-MAD searched for the face's reconstruction and the film's placing, and DFT relaxed the lowest that it found, with the ceramic's lower half held and the film's outer layers rigid. There is no dipole correction. Each material's crystal and surface energy, and an insulator's band edges, were calculated once beforehand, and aren't among this design's timed runs.", "check_against_measurements": {"summary": "This method failed its check. On 45 pairs that would react, changes in the work of adhesion were 1.3 J/m² from those of liquid drops, mostly read at second hand, where 0.45 was allowed and predicting none gives 0.94. Under half of the large changes had the right sign. The drops' works were divided by 0.78, for temperature. A real drop lies on the products of its reaction, while this film lies on the unreacted crystal. The angle was not scored, and the height and any barrier are unchecked.", "properties": {}}, "known_limit": "The work to part is the strained film's, while the metal's surface energy is the unstrained one. The contact angle, the cap on the work of adhesion and any interface energy therefore mix the two, and may be biased where the strain changes the film's area by over 5%, as it does in this cell. The size of that bias wasn't calculated.", "warnings": ["This face's ending names its highest atoms, or an ionic crystal's highest cation, which needn't make up its whole outer plane."], "work_of_adhesion_J_per_m2": 4.2, "work_to_part_J_per_m2": 4.39, "work_to_part_before_sides_relax_J_per_m2": 4.59, "work_to_part_by_PET_MAD_J_per_m2": 3.66, "given_back_as_sides_relax_J_per_m2": {"film": 0.16, "ceramic": 0.04}, "contact_angle_degrees": 0, "metal_surface_energy_J_per_m2": 2.1, "ceramic_surface_energy_mean_of_both_faces_J_per_m2": 2.31, "first_layer_above_highest_ceramic_atom_angstrom": 1.93, "first_layer_to_nearest_ceramic_atom": {"Pt–Mg": {"least_angstrom": 3.23, "mean_angstrom": 3.88, "film_atoms": 9, "film_atoms_near_the_least": 1, "near_means_within_angstrom": 0.35}, "Pt–B": {"least_angstrom": 2.09, "mean_angstrom": 2.22, "film_atoms": 9, "film_atoms_near_the_least": 9, "near_means_within_angstrom": 0.35}}, "in_the_top_angstrom_of_a_cell_of_the_bare_face": "2 B", "area_angstrom2": 57.0, "film_principal_strains": [-0.0254, -0.0254], "angle_as_laid_between_film_shortest_in_plane_bond_and_face_shortest_repeat_degrees": 19.1, "k_mesh": [4, 4, 1], "crystals": ["MgB₂ is indexed in P6/mmm, with a = 3.067 Å, c = 3.504 Å, as DFT relaxed it. It started from the Crystallography Open Database's entry 1000026, which PET-MAD relaxed first."], "structure_relaxed_by_PET_MAD": {"cell_angstrom": [[1.534, -7.97, 0.0], [7.669, -2.657, 0.0], [0.0, 0.0, 28.608]], "elements": ["Mg", "Mg", "Mg", "Mg", "Mg", "Mg", "Mg", "B", "B", "B", "B", "B", "B", "B", "B", "B", "B", "B", "B", "B", "B", "Mg", "Mg", "Mg", "Mg", "Mg", "Mg", "Mg", "B", "B", "B", "B", "B", "B", "B", "B", "B", "B", "B", "B", "B", "B", "Mg", "Mg", "Mg", "Mg", "Mg", "Mg", "Mg", "B", "B", "B", "B", "B", "B", "B", "B", "B", "B", "B", "B", "B", "B", "Pt", "Pt", "Pt", "Pt", "Pt", "Pt", "Pt", "Pt", "Pt", "Pt", "Pt", "Pt", "Pt", "Pt", "Pt", "Pt", "Pt", "Pt", "Pt", "Pt", "Pt", "Pt", "Pt", "Pt", "Pt", "Pt", "Pt", "Pt", "Pt", "Pt", "Pt", "Pt", "Pt", "Pt", "Pt", "Pt"], "positions_angstrom": [[7.669, -7.968, 5.5], [4.602, -7.968, 5.5], [6.136, -5.312, 5.5], [3.068, -5.312, 5.5], [4.602, -2.655, 5.5], [1.534, -2.655, 5.5], [1.534, -7.968, 5.5], [4.599, -6.196, 7.184], [1.532, -6.196, 7.184], [3.066, -3.54, 7.184], [7.667, -6.196, 7.184], [1.532, -0.883, 7.184], [6.133, -3.54, 7.184], [6.133, -8.853, 7.184], [6.138, -7.085, 7.185], [3.07, -7.085, 7.185], [4.604, -4.428, 7.185], [1.536, -4.428, 7.185], [3.07, -1.772, 7.185], [7.671, -4.428, 7.185], [7.671, -9.741, 7.185], [7.669, -7.97, 8.928], [4.601, -7.97, 8.928], [6.135, -5.313, 8.928], [3.068, -5.313, 8.928], [4.601, -2.656, 8.928], [1.534, -2.656, 8.928], [0.0, 0.0, 8.928], [4.601, -6.201, 10.628], [1.534, -6.2, 10.637], [3.066, -3.544, 10.64], [7.67, -6.2, 10.628], [1.534, -0.886, 10.639], [6.134, -3.543, 10.629], [6.136, -8.857, 10.64], [6.136, -7.087, 10.627], [3.069, -7.088, 10.638], [4.601, -4.43, 10.628], [1.535, -4.428, 10.639], [3.068, -1.773, 10.639], [7.67, -4.429, 10.628], [7.668, -9.742, 10.639], [7.671, -7.965, 12.342], [4.611, -7.974, 12.342], [6.136, -5.316, 12.318], [3.071, -5.323, 12.34], [4.596, -2.666, 12.343], [1.53, -2.651, 12.343], [1.526, -7.973, 12.34], [4.609, -6.236, 14.05], [1.534, -6.203, 13.94], [3.042, -3.531, 14.1], [7.694, -6.181, 14.051], [1.562, -0.876, 14.101], [6.104, -3.537, 14.051], [6.134, -8.891, 14.111], [6.165, -7.098, 14.057], [3.043, -7.098, 14.093], [4.576, -4.454, 14.055], [1.554, -4.45, 14.096], [3.067, -1.776, 13.952], [7.663, -4.4, 14.055], [7.673, -9.72, 14.094], [7.219, -10.619, 16.092], [4.597, -9.734, 16.069], [9.736, -11.566, 16.096], [6.579, -7.961, 16.102], [4.047, -7.025, 16.093], [9.196, -8.849, 16.055], [7.663, -13.283, 15.535], [5.143, -12.34, 16.096], [10.192, -14.222, 16.092], [8.178, -11.814, 18.44], [5.636, -10.902, 18.48], [10.734, -12.702, 18.48], [7.665, -9.129, 18.465], [5.092, -8.248, 18.482], [10.21, -10.034, 18.463], [8.673, -14.446, 18.44], [6.146, -13.56, 18.438], [11.255, -15.346, 18.464], [9.203, -12.966, 20.842], [6.647, -12.081, 20.842], [4.091, -11.195, 20.842], [8.692, -10.31, 20.842], [6.136, -9.424, 20.842], [3.58, -8.539, 20.842], [8.181, -7.653, 20.842], [5.625, -6.768, 20.842], [3.068, -5.882, 20.842], [7.158, -10.605, 23.108], [4.602, -9.72, 23.108], [9.714, -11.49, 23.108], [6.647, -7.948, 23.108], [4.091, -7.063, 23.108], [9.203, -8.834, 23.108], [7.67, -13.262, 23.108], [5.113, -12.376, 23.108], [10.226, -14.147, 23.108]]}, "structure_relaxed_by_DFT": {"cell_angstrom": [[1.534, -7.97, 0.0], [7.669, -2.657, 0.0], [0.0, 0.0, 28.608]], "elements": ["Mg", "Mg", "Mg", "Mg", "Mg", "Mg", "Mg", "B", "B", "B", "B", "B", "B", "B", "B", "B", "B", "B", "B", "B", "B", "Mg", "Mg", "Mg", "Mg", "Mg", "Mg", "Mg", "B", "B", "B", "B", "B", "B", "B", "B", "B", "B", "B", "B", "B", "B", "Mg", "Mg", "Mg", "Mg", "Mg", "Mg", "Mg", "B", "B", "B", "B", "B", "B", "B", "B", "B", "B", "B", "B", "B", "B", "Pt", "Pt", "Pt", "Pt", "Pt", "Pt", "Pt", "Pt", "Pt", "Pt", "Pt", "Pt", "Pt", "Pt", "Pt", "Pt", "Pt", "Pt", "Pt", "Pt", "Pt", "Pt", "Pt", "Pt", "Pt", "Pt", "Pt", "Pt", "Pt", "Pt", "Pt", "Pt", "Pt", "Pt", "Pt", "Pt"], "positions_angstrom": [[7.669, -7.968, 5.5], [4.602, -7.968, 5.5], [6.136, -5.312, 5.5], [3.068, -5.312, 5.5], [4.602, -2.655, 5.5], [1.534, -2.655, 5.5], [1.534, -7.968, 5.5], [4.599, -6.196, 7.184], [1.532, -6.196, 7.184], [3.066, -3.54, 7.184], [7.667, -6.196, 7.184], [1.532, -0.883, 7.184], [6.133, -3.54, 7.184], [6.133, -8.853, 7.184], [6.138, -7.085, 7.185], [3.07, -7.085, 7.185], [4.604, -4.428, 7.185], [1.536, -4.428, 7.185], [3.07, -1.772, 7.185], [7.671, -4.428, 7.185], [7.671, -9.741, 7.185], [7.669, -7.97, 8.928], [4.601, -7.97, 8.928], [6.135, -5.313, 8.928], [3.068, -5.313, 8.928], [4.601, -2.656, 8.928], [1.534, -2.656, 8.928], [0.0, 0.0, 8.928], [4.597, -6.199, 10.664], [1.53, -6.198, 10.677], [3.064, -3.542, 10.676], [7.667, -6.197, 10.663], [1.529, -0.884, 10.676], [6.13, -3.54, 10.663], [6.133, -8.854, 10.676], [6.14, -7.085, 10.663], [3.073, -7.085, 10.676], [4.604, -4.428, 10.664], [1.538, -4.426, 10.675], [3.072, -1.771, 10.678], [7.674, -4.426, 10.664], [7.672, -9.741, 10.675], [7.675, -7.957, 12.408], [4.616, -7.968, 12.41], [6.136, -5.312, 12.365], [3.075, -5.322, 12.409], [4.595, -2.668, 12.41], [1.528, -2.643, 12.41], [1.523, -7.97, 12.409], [4.599, -6.222, 14.104], [1.535, -6.197, 14.06], [3.043, -3.539, 14.162], [7.693, -6.186, 14.102], [1.549, -0.862, 14.163], [6.117, -3.524, 14.104], [6.15, -8.876, 14.158], [6.153, -7.092, 14.112], [3.061, -7.095, 14.147], [4.584, -4.437, 14.113], [1.548, -4.425, 14.145], [3.069, -1.769, 14.067], [7.669, -4.406, 14.112], [7.661, -9.727, 14.143], [7.217, -10.617, 16.157], [4.602, -9.736, 16.161], [9.74, -11.555, 16.158], [6.593, -7.965, 16.158], [4.059, -7.032, 16.157], [9.204, -8.85, 16.154], [7.67, -13.28, 15.591], [5.144, -12.346, 16.16], [10.203, -14.217, 16.153], [8.178, -11.819, 18.492], [5.639, -10.904, 18.531], [10.733, -12.704, 18.53], [7.663, -9.129, 18.526], [5.095, -8.247, 18.531], [10.214, -10.037, 18.526], [8.672, -14.444, 18.489], [6.151, -13.56, 18.493], [11.258, -15.344, 18.526], [9.196, -12.973, 20.864], [6.64, -12.087, 20.864], [4.083, -11.202, 20.864], [8.685, -10.316, 20.864], [6.128, -9.431, 20.864], [3.572, -8.545, 20.864], [8.173, -7.66, 20.864], [5.617, -6.774, 20.864], [3.061, -5.889, 20.864], [7.151, -10.611, 23.13], [4.594, -9.726, 23.13], [9.707, -11.497, 23.13], [6.64, -7.955, 23.13], [4.083, -7.069, 23.13], [9.196, -8.84, 23.13], [7.662, -13.268, 23.13], [5.106, -12.382, 23.13], [10.218, -14.153, 23.13]]}, "work_of_adhesion_is_capped": "The calculated work to part is larger than the metal's own work of cohesion, so the work of adhesion is the latter. The work to part is the interface's, and a margin of under about 0.1 J/m² doesn't settle which would break first.", "notes_on_the_results": {"warnings": ["By PET-MAD's energies of known phases, these two would react, by 0.32 eV an atom. This is their contact before any new phase has grown."]}, "run_times": ["search of a film's placings with PET-MAD (99 atoms): 77 s on 16 vCPUs (AMD EPYC).", "r²SCAN+rVV10 relaxation of a slab, 5 runs (36 to 99 atoms): 49 to 279 s each on 16 vCPUs (AMD EPYC, Intel Xeon)."]}